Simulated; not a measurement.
{"formula": "LaY2ScBi4", "space_group": "P2/m", "property": "band gap", "method": {"name": "HSE06, without phonons or spin–orbit coupling, but for the values that name the coupling", "program": "dft", "known_error": "In our tests HSE06 closed several narrow gaps, of up to 0.3 eV, and an optical one of 0.75 eV. A zero can also be false where the real crystal has a lower symmetry."}, "structure": {"cell": {"a": 7.722, "b": 4.467, "c": 7.737, "beta": 109.47}, "sites": [["La", "1a", 0, 0, 0], ["Y", "1f", 0, 0.5, 0.5], ["Y", "1g", 0.5, 0, 0.5], ["Sc", "1e", 0.5, 0.5, 0], ["Bi", "2m", 0.264, 0, 0.7551], ["Bi", "2n", 0.2633, 0.5, 0.2542]], "relaxed_in": "r²SCAN+rVV10", "starting_structure": "a calculated one from the Alexandria database"}, "values": {"band_gap_eV": 0.0, "band_gap_with_spin_orbit_eV": 0.0}, "ground_state": {"method": "r²SCAN+rVV10", "program": "dft", "energy_above_hull_meV_per_atom": 41, "band_gap_eV": 0.0, "band_gap_with_spin_orbit_eV": 0.0, "magnetic_order": "none"}, "notes_on_the_results": {"notes": ["When HSE06 is made self-consistent with spin–orbit coupling, there is still no gap.", "The remaining notes are on the crystal's structure and ground state.", "Spin–orbit coupling takes the ground state's density of states at the Fermi level from 0.12 to 0.16 per eV per atom."]}, "run_times": {"this_property": ["HSE06 single point with band energies (8 atoms, 54 k-points, bands at 3 k-points): 24 s on 16 vCPUs (AMD EPYC).", "r²SCAN+SOC single point with band energies (8 atoms, 120 k-points, with a search for the band edges over many further k-points): 30 s on 16 vCPUs (AMD EPYC).", "HSE06+SOC single point with band energies (8 atoms, 54 k-points, bands at 2 k-points): 2.0 min on 32 vCPUs (AMD EPYC).", "r²SCAN single point (8 atoms, 36 k-points): 10 s on 4 vCPUs (AMD EPYC).", "r²SCAN single point (8 atoms, 336 k-points): 12 s on 16 vCPUs (AMD EPYC).", "r²SCAN single point with band energies (8 atoms, 200 k-points, bands at 265 k-points): 14 s on 16 vCPUs (AMD EPYC).", "Together these used 85 vCPU-minutes."]}}